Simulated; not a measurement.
{"formula": "K3Au3Cl8", "space_group": "C2/c", "property": "relaxed structure and formation energy", "method": {"name": "r²SCAN+rVV10", "program": "dft"}, "notes": ["The values with spin–orbit coupling rest on a further run, with no atom moved. All the others leave it out.", "The hull is built from a list of measured and predicted phases of these elements, in the same method. Most of those were relaxed by a learned potential and then loosely by DFT, which in a few left the potential's cell as it was.", "In our tests the cohesive energies of 22 transition metals missed by 0.4 eV per atom on average, and a compound carries its elements' errors in proportion.", "A label such as K1 counts that element's sites, in the structure's order.", "The formation energy is relative to bcc K, fcc Au and Cl₂ molecules.", "Our list of phases has no other structure of this formula, so none was compared."], "caution": "Some of these results are doubtful; see the notes after them.", "structure": {"cell": {"a": 11.429, "b": 7.386, "c": 17.683, "beta": 99.15}, "sites": [["K", "4e", 0, 0.0307, 0.25], ["K", "8f", 0.1825, 0.4889, 0.0789], ["Au", "4a", 0, 0, 0], ["Au", "8f", 0.1078, 0.489, 0.8048], ["Cl", "8f", 0.0222, 0.2753, 0.8735], ["Cl", "8f", 0.07, 0.2279, 0.4263], ["Cl", "8f", 0.1915, 0.0419, 0.0684], ["Cl", "8f", 0.2099, 0.3029, 0.2432]], "relaxed_in": "r²SCAN+rVV10", "before_relaxation": {"source": "a guess, made by putting other elements into another crystal's structure, and relaxing or resizing it with learned potentials", "space_group": "C2/c", "cell": {"a": 11.741, "b": 7.419, "c": 17.798, "beta": 98.25}, "sites": [["K", "4e", 0, 0.0243, 0.25], ["K", "8f", 0.1831, 0.4874, 0.0829], ["Au", "4a", 0, 0, 0], ["Au", "8f", 0.1074, 0.4998, 0.8055], ["Cl", "8f", 0.0222, 0.2824, 0.8722], ["Cl", "8f", 0.0646, 0.2241, 0.4222], ["Cl", "8f", 0.1881, 0.0398, 0.0626], ["Cl", "8f", 0.2095, 0.2911, 0.2452]]}}, "values": {"formation_energy_eV_per_atom": -1.26, "energy_above_hull_meV_per_atom": 9, "cohesive_energy_eV_per_atom": 3.02, "band_gap_eV": 0.42, "gap_is_direct": true, "least_direct_gap_eV": 0.42, "density_g_per_cm3": 4.47, "volume_Å3_per_atom": 26.32, "magnetic_order": "none", "formation_energy_with_spin_orbit_eV_per_atom": -1.256, "band_gap_with_spin_orbit_eV": 0.37, "least_direct_gap_with_spin_orbit_eV": 0.37, "dimensions_of_bonding": 3, "is_polar": false, "nearest_neighbours_Å": {"Au–Cl": 2.3, "K–Cl": 3.13}, "neighbours": {"K1": "8 Cl at 3.13 to 3.70 Å [2 more Cl at 4.16 Å]", "K2": "9 Cl at 3.14 to 3.94 Å [2 more Cl at 4.09 to 4.11 Å]", "Au1": "6 Cl (4 at 2.35 and 2 at 3.06 Å) [AuCl₄ square]", "Au2": "5 Cl (2 at 2.30 and 3 at 2.95 to 3.21 Å, the nearest two 175° apart) and 1 Au at 2.88 Å [1 more Cl at 3.63 Å]", "Cl1": "2 Au at 2.30 and 3.06 Å and 3 K (1 at 3.13, 1 at 3.14 and 1 at 3.87 Å)", "Cl2": "2 Au at 2.35 and 3.08 Å and 4 K at 3.35 to 3.49 Å", "Cl3": "2 Au at 2.35 and 2.95 Å and 2 K at 3.18 and 3.31 Å", "Cl4": "2 Au at 2.30 and 3.21 Å and 4 K (2 at 3.15 to 3.18 and 2 at 3.70 to 3.94 Å)"}, "shortest_distances_of_other_pairs_Å": {"K–Au": 3.83}, "lowest_mixture_of_other_formulas": [{"formula": "KAuCl4", "space_group": "P2_1/c", "share_of_atoms": 0.714, "formation_energy_eV_per_atom": -1.166, "structure_is_from": "the Materials Project"}, {"formula": "KCl", "space_group": "Fm-3m", "share_of_atoms": 0.191, "formation_energy_eV_per_atom": -2.288, "structure_is_from": "the Materials Project"}, {"formula": "Au", "share_of_atoms": 0.095}], "energy_above_that_mixture_meV_per_atom": 9}, "notes_on_the_results": {"notes": ["DFT reaches this structure both by itself and after a learned potential has taken the relaxation's first steps. No distortion of lower symmetry was looked for, except any that an order of spins or orbitals brings, so the crystal may be unstable against one.", "With a gap as narrow as this crystal's, r²SCAN+rVV10 can put the wrong valley lowest, as it does in Ge.", "Through its 6 Cl, Au1 shares corners with 6 Au (Au–Cl–Au 158 to 167°). Through its 5 Cl, Au2 shares corners with 5 Au (Au–Cl–Au 158 to 167°). That count leaves out K.", "No moments survive from a start with parallel spins.", "The band gap is direct, at the zone-boundary point k = (1, 0, 0). Here k is in the reciprocal axes of the conventional cell.", "Spin–orbit coupling changes the gap by at most a third, and on average narrows the direct gaps by under a third of the least one, so the bands are taken not to be inverted by it. Its band edges weren't searched for again with spin–orbit coupling, so its gap with that may be too wide.", "In r²SCAN+rVV10, a gap as narrow as this crystal's is often half the real one, or less."], "on_the_method": {"known_error": "On compounds with a large volume per atom in our tests, it missed measured formation enthalpies by 0.06 eV per atom and volumes by 1.7% on average. Its competing phases and elements may have used any of our builds. Put on one zero, their energies agreed within 0.13 meV per atom in nine of ten, but about one magnetic run in fifty ended in another state."}}, "run_times": {"relaxation_and_ground_state": ["The learned potential PET-MAD, first guess at the structure, which DFT may not use (28 atoms): 11 s on 4 vCPUs (Intel Xeon).", "r²SCAN+rVV10 single point, 6 runs (28 atoms): from 9 s (15 k-points, spin-polarised) to 31 s (64 k-points) on 16 vCPUs, summing to 85 s.", "r²SCAN+rVV10 relaxation, 2 runs (28 atoms): 12 s (15 k-points, 5 steps) and 21 s (30 k-points, 6 steps) on 16 vCPUs.", "r²SCAN+rVV10 single point with band energies, 4 runs (28 atoms, 36 k-points): from 21 s (bands at 77 k-points) to 62 s (bands at 14 k-points) on 16 vCPUs, summing to 2.1 min.", "r²SCAN+rVV10+SOC single point with band energies (28 atoms, 24 k-points, bands at 11 k-points): 42 s on 16 vCPUs (Intel Xeon).", "Together these used 78 vCPU-minutes."]}}